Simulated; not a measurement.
{"material": "PtCoO₂ on SiGe(001)", "family": "metallic compounds on silicon and germanium", "design": {"semiconductor": "SiGe", "face": "(001)", "contact": "PtCoO2"}, "name": "PtCoO₂ on SiGe(001)", "semiconductor": "SiGe", "semiconductor_face": "(001)", "contact": "PtCoO2", "contact_structure": "delafossite", "contact_space_group": "R-3m", "spin": "none, so any magnetic order is left out", "terminating_element": null, "segregated_element": null, "method": "Periodic cells of alternating semiconductor and contact, each with two interfaces and its own orientation of the contact, which takes the strain. The learned potential PET-MAD chose each cell's endings and arrangement. Our DFT code then relaxed all but the semiconductor's middle in r²SCAN (PAW, 480 eV). A barrier joins r²SCAN's Fermi level to the bulk's HSE06 band edges through the electrostatic potential in that middle, with spin–orbit coupling in the valence edge. It and the interface energy are means of the cell's two interfaces. The interface energy is against the bulk semiconductor and the strained contact, whose strain energy is the learned potential's, at the chemical potentials given, which are in the middle of any range that is left free, and against the pure element for any added atoms. That with no reservoir has each cell at the potentials that favour it least, of those that the two crystals allow. A relaxation has settled once its forces are under 0.12 eV/Å and the next step promises under 0.03 eV, or once they are under 0.35 eV/Å and two steps have gained under 0.03 eV.", "check_against_measurements": {"summary": "This method failed its comparison with measurements on such contacts. Against published barriers of 12 compound contacts on Si and Ge, half of them sputtered nitrides and most with one reading, it was 0.30 eV off (root mean square). The difference between two contacts was 0.36 eV off, which is worse than the 0.26 eV of predicting none, and had the right sign in only 7 of 18 pairs that differ by 0.2 eV or more. Three of the nitrides, including the worst miss, had an amorphous layer at the interface, which the calculation lacks, but it fails without them too. SiGe and interface energies are unchecked. So these values are this method's, and aren't known to be a real contact's.", "properties": {}}, "notes": ["every interface is clean and at 0 K; the search lets the outer 3 to 4 Å of each crystal mix, which for a reactive metal can take up most or all of the contact, as that may be only 11 Å thick", "the search is short and can miss the lowest arrangement, and the barriers have no image lowering or band bending", "the k-mesh is shifted to leave out the zone's centre, so states at a band's very edge aren't sampled; a negative barrier means that the Fermi level lies in the band, and its size is rough", "VASP supplied the band edges' small steps from the k-mesh to the true extrema, and the spin–orbit shift", "SiGe is an ordered crystal, which stands for the alloy with equal parts"], "caution": "Some of these results are doubtful; see the notes after them.", "electron_barrier_eV": 0.89, "hole_barrier_eV": 0.14, "hse06_band_gap_eV": 1.03, "interface_energy_J_per_m2": -3.61, "interface_energy_with_no_reservoir_J_per_m2": -1.82, "values_are": "means over the cells", "cells_without_a_result": 0, "barrier_standard_error_eV": 0.23, "barrier_standard_error_is": "from the difference between a cell's two interfaces", "chemical_potentials_against_the_elements_eV": {"Si": 0.01, "Ge": 0.01, "Pt": -1.45, "Co": -1.45, "O": -0.72}, "cells": [{"contact_face": "(0001)", "contact_strains_percent": [4.0, 0.1], "area_angstrom2": 107.6, "formula": "Co30Ge63O91Pt46Si72", "electron_barrier_eV": 0.92, "hole_barrier_eV": 0.12, "interface_energy_J_per_m2": -3.43, "rough_electron_barriers_at_the_semiconductors_upper_and_lower_faces_from_the_field_in_its_middle_eV": [0.52, 1.31], "k_mesh": [4, 2, 1], "largest_force_eV_per_angstrom": 0.037, "relaxation_settled": true, "thickest_mixed_layer_angstrom": 3.6, "contact_atoms": 167, "contact_atoms_over_3.6_angstrom_from_the_semiconductors": 105, "structure_from_the_learned_potential": {"lattice_angstrom": [[3.921, 7.841, 0.0], [-11.762, 3.921, 0.0], [-0.215, -2.922, 44.143]], "species": ["Pt", "Pt", "Pt", "Pt", "Pt", "Pt", "Pt", "Pt", "Pt", "Pt", "Pt", "Pt", "Pt", "Pt", "Pt", "Si", "Si", "O", "O", "O", "O", "Si", "O", "O", "Si", "Ge", "O", "Si", "O", "Si", "Si", "O", "O", "O", "O", "Si", "O", "O", "O", "Ge", "Ge", "Ge", "Ge", "Ge", "Ge", "Pt", "Si", "Si", "Si", "Si", "Si", "Si", "Si", "Ge", "Ge", "Ge", "Ge", "Ge", "Ge", "Ge", "Si", "Si", "Si", "Si", "Si", "Si", "Si", "Ge", "Ge", "Ge", "Ge", "Ge", "Ge", "Ge", "Si", "Si", "Si", "Si", "Si", "Si", "Si", "Ge", "Ge", "Ge", "Ge", "Ge", "Ge", "Ge", "Si", "Si", "Si", "Si", "Si", "Si", "Si", "Ge", "Ge", "Ge", "Ge", "Ge", "Ge", "Ge", "Si", "Si", "Si", "Si", "Si", "Si", "Si", "Ge", "Ge", "Ge", "Ge", "Ge", "Ge", "Ge", "Si", "Si", "Si", "Si", "Si", "Si", "Si", "Ge", "Ge", "Ge", "Ge", "Ge", "Ge", "Ge", "Si", "Si", "Si", "Si", "Si", "Si", "Si", "Ge", "Ge", "Ge", "Ge", "Ge", "Ge", "Ge", "Si", "Si", "Si", "Si", "Si", "Si", "Si", "Ge", "Ge", "Ge", "Ge", "Ge", "Ge", "Ge", "O", "O", "O", "O", "Si", "O", "Si", "Si", "Si", "O", "Si", "O", "O", "O", "O", "O", "Si", "O", "Si", "O", "O", "O", "Si", "O", "Pt", "Pt", "Pt", "Pt", "Pt", "Pt", "Pt", "Pt", "Pt", "Pt", "Pt", "Pt", "Pt", "Pt", "Pt", "O", "O", "O", "O", "O", "O", "O", "O", "O", "O", "O", "O", "O", "O", "O", "Co", "Co", "Co", "Co", "Co", "Co", "Co", "Co", "Co", "Co", "Co", "Co", "Co", "Co", "Co", "O", "O", "O", "O", "O", "O", "O", "O", "O", "O", "O", "O", "O", "O", "O", "Pt", "Pt", "Pt", "Pt", "Pt", "Pt", "Pt", "Pt", "Pt", "Pt", "Pt", "Pt", "Pt", "Pt", "Pt", "O", "O", "O", "O", "O", "O", "O", "O", "O", "O", "O", "O", "O", "O", "O", "Co", "Co", "Co", "Co", "Co", "Co", "Co", "Co", "Co", "Co", "Co", "Co", "Co", "Co", "Co", "O", "O", "O", "O", "O", "O", "O", "O", "O", "O", "O", "O", "O", "O", "O"], "cartesian_positions_angstrom": [[-0.775, 3.143, -15.452], [-5.378, 5.093, -15.434], [-8.432, 9.799, -15.449], [-4.105, 7.697, -15.384], [-2.549, 5.364, -15.339], [-9.674, 7.195, -15.421], [-5.602, 9.979, -15.476], [-6.934, 7.44, -15.398], [-6.817, 2.418, -15.307], [-8.143, 4.919, -15.349], [0.533, 5.484, -15.318], [-3.899, 2.831, -15.191], [-2.066, 0.733, -15.211], [-10.992, 4.56, -15.219], [-0.749, 7.806, -15.016], [-6.584, 10.731, -13.688], [-0.661, 1.47, -13.604], [-4.34, 7.62, -13.419], [-5.498, 4.96, -13.329], [-7.072, 2.464, -13.301], [-7.976, 9.791, -13.332], [0.566, 4.559, -13.29], [-0.447, 3.164, -13.252], [-3.005, 5.164, -13.213], [-4.174, 3.873, -13.204], [-7.325, 5.328, -13.207], [-7.242, 7.2, -12.914], [-0.531, 7.382, -12.763], [1.993, 4.063, -12.598], [-3.449, 6.656, -12.527], [-8.207, 8.424, -12.389], [-5.77, 10.869, -12.287], [-0.002, 5.738, -12.201], [-0.71, 0.66, -12.216], [-2.031, 7.345, -12.125], [-8.012, 2.869, -12.078], [0.288, 8.366, -11.752], [-4.107, 3.29, -11.694], [-7.644, 4.45, -11.671], [0.157, 0.354, -10.694], [-3.855, 1.888, -10.599], [-4.249, 6.606, -10.283], [-3.988, 9.198, -10.222], [-7.885, 9.641, -10.241], [-0.107, 5.051, -10.19], [0.449, 2.574, -9.939], [-1.778, 2.098, -9.191], [-1.947, 9.708, -9.098], [-2.15, 5.905, -9.082], [-9.15, 5.952, -9.054], [-6.387, 5.983, -9.015], [1.857, 5.871, -8.983], [-5.89, 9.706, -8.886], [-5.919, 3.924, -7.76], [1.982, 7.944, -7.725], [-9.69, 3.969, -7.674], [1.965, 3.903, -7.602], [-2.068, 3.951, -7.654], [-1.876, 7.818, -7.627], [-5.96, 7.79, -7.477], [0.042, 0.028, -6.309], [-0.052, 3.912, -6.274], [-7.8, 3.895, -6.242], [-7.897, 7.852, -6.152], [0.067, 7.847, -6.247], [-3.996, 3.926, -6.269], [-3.889, 7.828, -6.251], [0.0, 1.96, -4.852], [0.0, 5.881, -4.852], [-7.841, 5.881, -4.852], [-7.841, 9.802, -4.852], [-3.921, 1.96, -4.852], [-3.921, 5.881, -4.852], [-3.921, 9.802, -4.852], [-5.881, 9.802, -3.465], [-9.802, 5.881, -3.465], [-5.881, 1.96, -3.465], [-5.881, 5.881, -3.465], [1.96, 5.881, -3.465], [-1.96, 1.96, -3.465], [-1.96, 5.881, -3.465], [-9.802, 3.921, -2.079], [1.96, 3.921, -2.079], [-5.881, 3.921, -2.079], [-5.881, 7.841, -2.079], [1.96, 7.841, -2.079], [-1.96, 3.921, -2.079], [-1.96, 7.841, -2.079], [-3.921, 7.841, -0.693], [-7.841, 3.921, -0.693], [0.0, 7.841, -0.693], [-3.921, 3.921, -0.693], [-7.841, 7.841, -0.693], [0.0, 0.0, -0.693], [0.0, 3.921, -0.693], [-3.921, 9.802, 0.693], [-7.841, 5.881, 0.693], [-3.921, 1.96, 0.693], [-3.921, 5.881, 0.693], [-7.841, 9.802, 0.693], [0.0, 1.96, 0.693], [0.0, 5.881, 0.693], [-1.96, 5.881, 2.079], [-5.881, 1.96, 2.079], [1.96, 5.881, 2.079], [-1.96, 1.96, 2.079], [-5.881, 5.881, 2.079], [-5.881, 9.802, 2.079], [-9.802, 5.881, 2.079], [-1.96, 7.841, 3.465], [-5.881, 3.921, 3.465], [1.96, 7.841, 3.465], [-1.96, 3.921, 3.465], [-5.881, 7.841, 3.465], [-9.802, 3.921, 3.465], [1.96, 3.921, 3.465], [0.0, 3.921, 4.852], [0.0, 7.841, 4.852], [-7.841, 7.841, 4.852], [0.0, 0.0, 4.852], [-3.921, 3.921, 4.852], [-3.921, 7.841, 4.852], [-7.841, 3.921, 4.852], [-0.011, 5.872, 6.252], [-3.918, 1.957, 6.243], [-7.847, 9.817, 6.231], [-0.017, 1.961, 6.256], [-3.901, 5.88, 6.253], [-3.906, 9.795, 6.235], [-7.845, 5.874, 6.236], [-5.876, 9.833, 7.598], [-5.878, 5.946, 7.616], [1.956, 5.936, 7.625], [-1.952, 9.724, 7.638], [-9.806, 5.843, 7.629], [-1.983, 2.003, 7.668], [-1.954, 5.786, 7.689], [-5.839, 3.925, 8.881], [-9.726, 7.848, 8.913], [-5.898, 7.947, 9.035], [1.861, 7.909, 9.044], [-1.989, 7.718, 9.068], [-9.861, 3.878, 9.06], [-1.917, 3.869, 9.207], [-7.772, 3.913, 10.279], [0.239, 3.819, 10.436], [3.796, 7.747, 10.437], [-7.863, 7.942, 10.442], [-3.968, 7.851, 10.458], [-4.031, 3.896, 10.475], [-0.068, 7.752, 10.537], [-7.276, 5.901, 11.542], [-3.354, 9.857, 11.622], [-4.764, 1.919, 11.698], [-4.697, 5.884, 11.706], [0.666, 1.742, 11.712], [0.588, 5.78, 11.81], [-8.636, 9.816, 11.818], [-0.494, 2.505, 12.868], [-8.165, 5.87, 13.117], [-4.094, 5.812, 13.408], [-4.399, 1.961, 13.463], [-9.438, 5.014, 13.597], [-5.41, 8.899, 13.8], [-4.212, 10.019, 13.828], [-8.5, 10.074, 14.223], [0.15, 5.801, 14.221], [-8.757, 3.646, 14.332], [-0.151, 2.591, 14.431], [-6.291, 6.521, 14.768], [-10.344, 5.869, 14.74], [-7.994, 8.55, 14.758], [-2.891, 9.606, 14.782], [1.666, 6.368, 14.766], [-4.82, 5.622, 14.838], [0.108, 4.209, 14.824], [-5.124, 2.292, 14.86], [-1.041, 6.652, 14.83], [-5.403, 4.004, 14.878], [-7.555, 11.186, 14.849], [-6.328, 8.192, 14.974], [-1.397, 1.887, 15.094], [-4.206, 1.607, 16.82], [-4.122, 6.326, 16.856], [-1.294, 6.718, 16.865], [-8.538, 3.613, 16.9], [-7.447, 11.181, 16.907], [-3.018, 9.156, 16.929], [-5.749, 8.785, 16.989], [-2.68, 4.046, 16.976], [-10.068, 5.904, 16.905], [-6.97, 6.239, 16.95], [-8.54, 8.506, 16.935], [1.527, 6.85, 16.928], [0.145, 4.304, 16.964], [-5.582, 3.923, 17.015], [-1.284, 1.739, 17.037], [-7.114, 6.2, 18.942], [-5.784, 8.833, 19.06], [-8.687, 8.539, 18.924], [0.176, 4.351, 18.94], [-8.443, 3.585, 18.93], [-7.395, 11.166, 18.926], [1.489, 6.984, 18.921], [-1.386, 6.727, 18.911], [-4.213, 6.478, 19.014], [-10.008, 5.932, 18.899], [-1.152, 1.734, 19.006], [-3.975, 1.482, 18.987], [-2.958, 9.058, 18.942], [-2.688, 4.093, 19.028], [-5.556, 3.856, 18.987], [-7.058, 4.542, 19.893], [-5.726, 7.163, 19.927], [-8.628, 6.888, 19.863], [0.253, 2.697, 19.892], [-4.434, 9.774, 19.923], [-7.314, 9.508, 19.901], [1.564, 5.316, 19.87], [-1.306, 5.061, 19.902], [-4.171, 4.813, 19.936], [-9.94, 4.278, 19.868], [2.869, 7.923, 19.899], [-0.002, 7.673, 19.891], [-2.861, 7.413, 19.91], [-2.624, 2.432, 19.947], [-5.476, 2.179, 19.909], [-6.974, 2.895, 20.846], [-5.684, 5.495, 20.852], [-8.565, 5.237, 20.814], [0.334, 1.041, 20.833], [-4.35, 8.117, 20.869], [-7.257, 7.843, 20.833], [1.643, 3.659, 20.815], [-1.221, 3.403, 20.866], [-4.122, 3.136, 20.877], [-5.944, 10.479, 20.842], [2.932, 6.261, 20.827], [0.079, 6.007, 20.832], [-2.782, 5.763, 20.868], [1.376, 8.605, 20.866], [-1.479, 8.371, 20.853], [-7.258, 7.84, 22.825], [-5.944, 10.472, 22.831], [2.935, 6.27, 22.834], [0.075, 6.02, 22.848], [-8.56, 5.228, 22.82], [0.324, 1.055, 22.832], [1.374, 8.624, 22.867], [-1.479, 8.368, 22.867], [-4.345, 8.107, 22.852], [1.641, 3.668, 22.826], [-1.23, 3.406, 22.866], [-4.105, 3.136, 22.878], [-6.974, 2.878, 22.848], [-2.775, 5.747, 22.873], [-5.676, 5.482, 22.841], [-7.259, 7.844, 24.809], [-5.94, 10.467, 24.818], [2.941, 6.286, 24.833], [0.069, 6.035, 24.854], [-8.555, 5.224, 24.818], [0.32, 1.067, 24.827], [1.377, 8.644, 24.87], [-1.485, 8.363, 24.879], [-4.341, 8.1, 24.834], [1.641, 3.68, 24.82], [-1.238, 3.414, 24.867], [-4.089, 3.14, 24.881], [-6.974, 2.862, 24.847], [-2.764, 5.738, 24.876], [-5.666, 5.472, 24.825], [-7.173, 6.187, 25.745], [-5.873, 8.795, 25.738], [-8.751, 8.559, 25.775], [0.147, 4.377, 25.793], [-8.485, 3.562, 25.764], [-7.435, 11.152, 25.765], [1.437, 6.966, 25.8], [-1.412, 6.698, 25.844], [-4.279, 6.435, 25.767], [-10.058, 5.938, 25.753], [-1.154, 1.767, 25.799], [-4.029, 1.47, 25.828], [-2.997, 9.044, 25.808], [-2.703, 4.108, 25.847], [-5.593, 3.83, 25.797], [-7.104, 4.529, 26.72], [-5.778, 7.126, 26.588], [-8.688, 6.892, 26.703], [0.239, 2.734, 26.695], [-4.528, 9.736, 26.708], [-7.343, 9.503, 26.694], [1.516, 5.315, 26.712], [-1.309, 5.053, 26.809], [-4.224, 4.801, 26.754], [-9.975, 4.267, 26.667], [2.835, 7.943, 26.72], [-0.041, 7.638, 26.762], [-2.934, 7.376, 26.802], [-2.639, 2.452, 26.798], [-5.543, 2.177, 26.737]]}, "structure_relaxed_in_r2scan": {"lattice_angstrom": [[3.921, 7.841, 0.0], [-11.762, 3.921, 0.0], [-0.212, -2.903, 44.134]], "species": ["Pt", "Pt", "Pt", "Pt", "Pt", "Pt", "Pt", "Pt", "Pt", "Pt", "Pt", "Pt", "Pt", "Pt", "Pt", "Si", "Si", "O", "O", "O", "O", "Si", "O", "O", "Si", "Ge", "O", "Si", "O", "Si", "Si", "O", "O", "O", "O", "Si", "O", "O", "O", "Ge", "Ge", "Ge", "Ge", "Ge", "Ge", "Pt", "Si", "Si", "Si", "Si", "Si", "Si", "Si", "Ge", "Ge", "Ge", "Ge", "Ge", "Ge", "Ge", "Si", "Si", "Si", "Si", "Si", "Si", "Si", "Ge", "Ge", "Ge", "Ge", "Ge", "Ge", "Ge", "Si", "Si", "Si", "Si", "Si", "Si", "Si", "Ge", "Ge", "Ge", "Ge", "Ge", "Ge", "Ge", "Si", "Si", "Si", "Si", "Si", "Si", "Si", "Ge", "Ge", "Ge", "Ge", "Ge", "Ge", "Ge", "Si", "Si", "Si", "Si", "Si", "Si", "Si", "Ge", "Ge", "Ge", "Ge", "Ge", "Ge", "Ge", "Si", "Si", "Si", "Si", "Si", "Si", "Si", "Ge", "Ge", "Ge", "Ge", "Ge", "Ge", "Ge", "Si", "Si", "Si", "Si", "Si", "Si", "Si", "Ge", "Ge", "Ge", "Ge", "Ge", "Ge", "Ge", "Si", "Si", "Si", "Si", "Si", "Si", "Si", "Ge", "Ge", "Ge", "Ge", "Ge", "Ge", "Ge", "O", "O", "O", "O", "Si", "O", "Si", "Si", "Si", "O", "Si", "O", "O", "O", "O", "O", "Si", "O", "Si", "O", "O", "O", "Si", "O", "Pt", "Pt", "Pt", "Pt", "Pt", "Pt", "Pt", "Pt", "Pt", "Pt", "Pt", "Pt", "Pt", "Pt", "Pt", "O", "O", "O", "O", "O", "O", "O", "O", "O", "O", "O", "O", "O", "O", "O", "Co", "Co", "Co", "Co", "Co", "Co", "Co", "Co", "Co", "Co", "Co", "Co", "Co", "Co", "Co", "O", "O", "O", "O", "O", "O", "O", "O", "O", "O", "O", "O", "O", "O", "O", "Pt", "Pt", "Pt", "Pt", "Pt", "Pt", "Pt", "Pt", "Pt", "Pt", "Pt", "Pt", "Pt", "Pt", "Pt", "O", "O", "O", "O", "O", "O", "O", "O", "O", "O", "O", "O", "O", "O", "O", "Co", "Co", "Co", "Co", "Co", "Co", "Co", "Co", "Co", "Co", "Co", "Co", "Co", "Co", "Co", "O", "O", "O", "O", "O", "O", "O", "O", "O", "O", "O", "O", "O", "O", "O"], "cartesian_positions_angstrom": [[-0.749, 3.124, -15.431], [-5.376, 5.082, -15.421], [-8.404, 9.766, -15.44], [-4.089, 7.681, -15.384], [-2.573, 5.33, -15.334], [-9.66, 7.162, -15.417], [-5.628, 9.999, -15.454], [-6.907, 7.41, -15.399], [-6.836, 2.392, -15.298], [-8.124, 4.885, -15.331], [0.516, 5.442, -15.312], [-3.933, 2.819, -15.176], [-2.041, 0.758, -15.191], [-11.016, 4.523, -15.208], [-0.7, 7.808, -14.99], [-6.576, 10.713, -13.641], [-0.663, 1.433, -13.553], [-4.338, 7.573, -13.422], [-5.506, 4.936, -13.337], [-7.08, 2.421, -13.302], [-7.975, 9.755, -13.342], [0.537, 4.576, -13.267], [-0.454, 3.152, -13.27], [-3.016, 5.148, -13.229], [-4.184, 3.852, -13.182], [-7.329, 5.293, -13.179], [-7.26, 7.164, -12.92], [-0.497, 7.39, -12.728], [1.998, 4.01, -12.715], [-3.438, 6.641, -12.504], [-8.223, 8.398, -12.384], [-5.772, 10.836, -12.24], [0.036, 5.748, -12.171], [-0.678, 0.588, -12.198], [-2.011, 7.322, -12.134], [-8.014, 2.82, -12.069], [0.298, 8.352, -11.683], [-4.119, 3.288, -11.675], [-7.63, 4.403, -11.666], [0.086, 0.322, -10.609], [-3.876, 1.889, -10.542], [-4.258, 6.582, -10.279], [-3.987, 9.167, -10.212], [-7.892, 9.609, -10.236], [-0.083, 5.054, -10.13], [0.35, 2.565, -10.018], [-1.823, 2.096, -9.16], [-1.962, 9.716, -9.068], [-2.152, 5.911, -9.066], [-9.232, 5.986, -9.093], [-6.383, 5.99, -9.011], [1.873, 5.851, -8.924], [-5.88, 9.706, -8.872], [-5.913, 3.939, -7.75], [1.979, 7.939, -7.707], [-9.707, 3.995, -7.695], [1.989, 3.874, -7.554], [-2.063, 3.951, -7.636], [-1.878, 7.817, -7.617], [-5.938, 7.788, -7.48], [0.042, 0.032, -6.304], [-0.04, 3.912, -6.257], [-7.81, 3.895, -6.25], [-7.865, 7.858, -6.137], [0.058, 7.846, -6.237], [-3.995, 3.928, -6.256], [-3.885, 7.83, -6.239], [0.0, 1.96, -4.852], [0.0, 5.881, -4.852], [-7.841, 5.881, -4.852], [-7.841, 9.802, -4.852], [-3.921, 1.96, -4.852], [-3.921, 5.881, -4.852], [-3.921, 9.802, -4.852], [-5.881, 9.802, -3.465], [-9.802, 5.881, -3.465], [-5.881, 1.96, -3.465], [-5.881, 5.881, -3.465], [1.96, 5.881, -3.465], [-1.96, 1.96, -3.465], [-1.96, 5.881, -3.465], [-9.802, 3.921, -2.079], [1.96, 3.921, -2.079], [-5.881, 3.921, -2.079], [-5.881, 7.841, -2.079], [1.96, 7.841, -2.079], [-1.96, 3.921, -2.079], [-1.96, 7.841, -2.079], [-3.921, 7.841, -0.693], [-7.841, 3.921, -0.693], [0.0, 7.841, -0.693], [-3.921, 3.921, -0.693], [-7.841, 7.841, -0.693], [0.0, 0.0, -0.693], [0.0, 3.921, -0.693], [-3.921, 9.802, 0.693], [-7.841, 5.881, 0.693], [-3.921, 1.96, 0.693], [-3.921, 5.881, 0.693], [-7.841, 9.802, 0.693], [0.0, 1.96, 0.693], [0.0, 5.881, 0.693], [-1.96, 5.881, 2.079], [-5.881, 1.96, 2.079], [1.96, 5.881, 2.079], [-1.96, 1.96, 2.079], [-5.881, 5.881, 2.079], [-5.881, 9.802, 2.079], [-9.802, 5.881, 2.079], [-1.96, 7.841, 3.465], [-5.881, 3.921, 3.465], [1.96, 7.841, 3.465], [-1.96, 3.921, 3.465], [-5.881, 7.841, 3.465], [-9.802, 3.921, 3.465], [1.96, 3.921, 3.465], [0.0, 3.921, 4.852], [0.0, 7.841, 4.852], [-7.841, 7.841, 4.852], [0.0, 0.0, 4.852], [-3.921, 3.921, 4.852], [-3.921, 7.841, 4.852], [-7.841, 3.921, 4.852], [-0.008, 5.872, 6.246], [-3.919, 1.956, 6.243], [-7.851, 9.82, 6.225], [-0.016, 1.963, 6.253], [-3.905, 5.881, 6.253], [-3.9, 9.796, 6.23], [-7.845, 5.874, 6.236], [-5.876, 9.834, 7.574], [-5.883, 5.946, 7.615], [1.957, 5.935, 7.618], [-1.95, 9.727, 7.634], [-9.809, 5.847, 7.622], [-1.979, 1.998, 7.662], [-1.95, 5.793, 7.675], [-5.846, 3.926, 8.875], [-9.726, 7.855, 8.902], [-5.901, 7.957, 9.021], [1.871, 7.904, 9.04], [-1.983, 7.718, 9.058], [-9.861, 3.875, 9.042], [-1.916, 3.871, 9.194], [-7.784, 3.921, 10.27], [0.241, 3.83, 10.415], [3.799, 7.739, 10.44], [-7.876, 7.943, 10.43], [-3.966, 7.854, 10.437], [-4.027, 3.91, 10.465], [-0.057, 7.76, 10.524], [-7.276, 5.907, 11.528], [-3.351, 9.859, 11.594], [-4.767, 1.936, 11.669], [-4.708, 5.894, 11.684], [0.654, 1.745, 11.694], [0.584, 5.78, 11.807], [-8.637, 9.81, 11.828], [-0.487, 2.52, 12.866], [-8.157, 5.92, 13.113], [-4.137, 5.829, 13.392], [-4.449, 1.984, 13.436], [-9.442, 5.062, 13.547], [-5.442, 8.886, 13.73], [-4.24, 10.009, 13.775], [-8.512, 10.07, 14.229], [0.16, 5.793, 14.214], [-8.819, 3.639, 14.187], [-0.143, 2.599, 14.422], [-6.306, 6.535, 14.806], [-10.347, 5.866, 14.722], [-8.007, 8.554, 14.779], [-2.943, 9.641, 14.783], [1.662, 6.357, 14.782], [-4.829, 5.636, 14.836], [0.13, 4.209, 14.828], [-5.155, 2.294, 14.845], [-1.035, 6.635, 14.822], [-5.427, 4.018, 14.89], [-7.585, 11.192, 14.858], [-6.324, 8.218, 14.956], [-1.396, 1.923, 15.1], [-4.267, 1.635, 16.817], [-4.104, 6.293, 16.852], [-1.271, 6.707, 16.855], [-8.559, 3.617, 16.93], [-7.472, 11.186, 16.916], [-3.06, 9.171, 16.921], [-5.779, 8.807, 16.976], [-2.642, 4.036, 16.958], [-10.072, 5.902, 16.909], [-6.945, 6.263, 16.951], [-8.522, 8.498, 16.935], [1.544, 6.828, 16.927], [0.17, 4.294, 16.96], [-5.594, 3.95, 17.006], [-1.28, 1.739, 17.04], [-7.115, 6.201, 18.928], [-5.785, 8.836, 19.054], [-8.68, 8.532, 18.912], [0.183, 4.347, 18.928], [-8.443, 3.589, 18.938], [-7.396, 11.166, 18.927], [1.494, 6.976, 18.91], [-1.381, 6.723, 18.894], [-4.21, 6.472, 18.997], [-10.003, 5.93, 18.895], [-1.153, 1.726, 19.008], [-3.986, 1.482, 18.971], [-2.969, 9.059, 18.922], [-2.684, 4.086, 19.002], [-5.565, 3.864, 18.971], [-7.056, 4.547, 19.892], [-5.722, 7.163, 19.921], [-8.622, 6.888, 19.862], [0.255, 2.695, 19.886], [-4.437, 9.77, 19.926], [-7.309, 9.506, 19.901], [1.568, 5.313, 19.861], [-1.304, 5.058, 19.887], [-4.169, 4.812, 19.923], [-9.939, 4.278, 19.874], [2.869, 7.923, 19.9], [-0.003, 7.673, 19.879], [-2.862, 7.409, 19.897], [-2.626, 2.429, 19.939], [-5.478, 2.181, 19.896], [-6.971, 2.896, 20.843], [-5.679, 5.498, 20.846], [-8.562, 5.238, 20.823], [0.332, 1.044, 20.837], [-4.344, 8.109, 20.865], [-7.251, 7.84, 20.83], [1.647, 3.657, 20.81], [-1.22, 3.402, 20.857], [-4.127, 3.136, 20.866], [-5.944, 10.481, 20.849], [2.933, 6.255, 20.822], [0.083, 6.007, 20.823], [-2.777, 5.756, 20.86], [1.37, 8.6, 20.862], [-1.48, 8.374, 20.845], [-7.25, 7.838, 22.823], [-5.941, 10.482, 22.836], [2.944, 6.266, 22.829], [0.084, 6.024, 22.836], [-8.553, 5.227, 22.829], [0.326, 1.059, 22.836], [1.375, 8.624, 22.864], [-1.481, 8.375, 22.859], [-4.335, 8.107, 22.847], [1.654, 3.665, 22.819], [-1.229, 3.4, 22.856], [-4.111, 3.138, 22.869], [-6.972, 2.881, 22.847], [-2.762, 5.739, 22.862], [-5.676, 5.484, 22.837], [-7.252, 7.843, 24.806], [-5.935, 10.476, 24.822], [2.952, 6.287, 24.827], [0.079, 6.038, 24.837], [-8.548, 5.222, 24.828], [0.327, 1.065, 24.829], [1.384, 8.642, 24.868], [-1.481, 8.363, 24.869], [-4.332, 8.104, 24.827], [1.654, 3.677, 24.811], [-1.236, 3.406, 24.855], [-4.084, 3.138, 24.873], [-6.972, 2.864, 24.847], [-2.751, 5.732, 24.864], [-5.662, 5.472, 24.82], [-7.156, 6.192, 25.748], [-5.861, 8.797, 25.733], [-8.743, 8.56, 25.772], [0.156, 4.378, 25.777], [-8.478, 3.562, 25.777], [-7.428, 11.152, 25.773], [1.443, 6.963, 25.797], [-1.4, 6.694, 25.834], [-4.269, 6.437, 25.756], [-10.05, 5.944, 25.759], [-1.145, 1.768, 25.802], [-4.023, 1.466, 25.827], [-2.989, 9.044, 25.808], [-2.692, 4.108, 25.84], [-5.581, 3.833, 25.798], [-7.089, 4.53, 26.737], [-5.76, 7.13, 26.59], [-8.676, 6.894, 26.714], [0.244, 2.739, 26.69], [-4.514, 9.737, 26.708], [-7.334, 9.501, 26.703], [1.521, 5.313, 26.713], [-1.292, 5.051, 26.796], [-4.21, 4.805, 26.745], [-9.97, 4.276, 26.697], [2.846, 7.943, 26.736], [-0.035, 7.636, 26.761], [-2.926, 7.372, 26.796], [-2.637, 2.449, 26.804], [-5.531, 2.179, 26.744]]}}, {"contact_face": "(0001)", "contact_strains_percent": [1.9, -6.2], "area_angstrom2": 92.2, "formula": "Co28Ge47O84Pt42Si57", "electron_barrier_eV": 0.87, "hole_barrier_eV": 0.16, "interface_energy_J_per_m2": -3.78, "rough_electron_barriers_at_the_semiconductors_upper_and_lower_faces_from_the_field_in_its_middle_eV": [0.64, 1.11], "depth_of_the_deepest_atom_whose_bonding_differs_from_the_bulks_angstrom": 3.7, "k_mesh": [6, 2, 1], "largest_force_eV_per_angstrom": 0.101, "relaxation_settled": true, "thickest_mixed_layer_angstrom": 4.3, "contact_atoms": 154, "contact_atoms_over_3.6_angstrom_from_the_semiconductors": 99, "structure_from_the_learned_potential": {"lattice_angstrom": [[3.921, 3.921, 0.0], [-11.762, 11.762, 0.0], [7.563, -3.725, 41.4]], "species": ["Pt", "Pt", "Pt", "Pt", "Pt", "Pt", "Pt", "Pt", "Pt", "Pt", "Pt", "Pt", "Pt", "Pt", "Si", "O", "O", "O", "O", "O", "O", "O", "Si", "Si", "Si", "Si", "Si", "O", "Si", "Si", "O", "O", "O", "O", "O", "Ge", "Ge", "Ge", "Ge", "Ge", "O", "Ge", "Si", "Si", "Si", "Si", "Si", "Si", "Ge", "Ge", "Ge", "Ge", "Ge", "Ge", "Si", "Si", "Si", "Si", "Si", "Si", "Ge", "Ge", "Ge", "Ge", "Ge", "Ge", "Si", "Si", "Si", "Si", "Si", "Si", "Ge", "Ge", "Ge", "Ge", "Ge", "Ge", "Si", "Si", "Si", "Si", "Si", "Si", "Ge", "Ge", "Ge", "Ge", "Ge", "Ge", "Si", "Si", "Si", "Si", "Si", "Si", "Ge", "Ge", "Ge", "Ge", "Ge", "Ge", "Si", "Si", "Si", "Si", "Si", "Si", "Ge", "Ge", "Ge", "Ge", "Ge", "Ge", "Si", "Si", "Si", "Si", "Si", "Si", "O", "Ge", "Ge", "Ge", "Ge", "Ge", "O", "O", "O", "O", "O", "Si", "Si", "Si", "Si", "Si", "Si", "O", "O", "O", "O", "O", "O", "O", "O", "Si", "Pt", "Pt", "Pt", "Pt", "Pt", "Pt", "Pt", "Pt", "Pt", "Pt", "Pt", "Pt", "Pt", "Pt", "O", "O", "O", "O", "O", "O", "O", "O", "O", "O", "O", "O", "O", "O", "Co", "Co", "Co", "Co", "Co", "Co", "Co", "Co", "Co", "Co", "Co", "Co", "Co", "Co", "O", "O", "O", "O", "O", "O", "O", "O", "O", "O", "O", "O", "O", "O", "Pt", "Pt", "Pt", "Pt", "Pt", "Pt", "Pt", "Pt", "Pt", "Pt", "Pt", "Pt", "Pt", "Pt", "O", "O", "O", "O", "O", "O", "O", "O", "O", "O", "O", "O", "O", "O", "Co", "Co", "Co", "Co", "Co", "Co", "Co", "Co", "Co", "Co", "Co", "Co", "Co", "Co", "O", "O", "O", "O", "O", "O", "O", "O", "O", "O", "O", "O", "O", "O"], "cartesian_positions_angstrom": [[-3.394, 6.482, -15.543], [-1.441, 8.475, -15.519], [-3.938, 9.296, -15.529], [-2.805, 3.683, -15.427], [-0.879, 5.651, -15.429], [-0.258, 2.801, -15.394], [-7.061, 12.865, -15.404], [1.666, 4.831, -15.348], [-4.594, 11.956, -15.419], [-5.894, 7.323, -15.526], [-9.522, 13.745, -15.262], [-6.51, 9.953, -15.318], [-8.928, 10.853, -15.202], [-11.457, 11.771, -15.198], [-5.737, 8.574, -13.663], [-3.447, 6.453, -13.452], [-4.843, 11.82, -13.406], [1.604, 5.084, -13.324], [-1.515, 8.502, -13.388], [-0.962, 5.928, -13.316], [-2.962, 3.778, -13.205], [-4.218, 9.234, -13.236], [-9.347, 13.663, -13.042], [-8.654, 10.844, -12.917], [-11.374, 11.702, -12.929], [-3.964, 5.044, -12.725], [0.585, 6.093, -12.667], [-8.304, 12.469, -12.497], [-3.915, 10.8, -12.594], [-2.087, 7.061, -12.529], [-6.288, 7.542, -12.5], [-10.194, 10.722, -12.329], [0.917, 1.471, -12.292], [2.982, 3.197, -12.21], [-7.671, 9.985, -11.936], [0.472, 2.764, -10.733], [-0.022, 6.469, -10.318], [-3.954, 5.107, -10.339], [-7.82, 9.325, -10.232], [-4.005, 10.636, -10.26], [-0.897, 1.707, -10.149], [-7.745, 12.653, -10.155], [-1.999, 9.824, -9.143], [-1.992, 5.832, -9.096], [-9.843, 9.832, -9.066], [1.886, 5.86, -9.011], [-9.61, 13.717, -9.057], [-5.864, 9.869, -8.982], [-2.048, 7.845, -7.704], [-5.785, 7.839, -7.66], [-9.856, 11.793, -7.66], [-1.874, 3.919, -7.625], [1.983, 3.895, -7.633], [-5.944, 11.817, -7.576], [-7.819, 7.843, -6.279], [-7.903, 11.764, -6.225], [-0.006, 7.845, -6.31], [-3.906, 7.838, -6.214], [-0.011, 0.007, -6.233], [0.041, 3.914, -6.225], [-7.841, 9.802, -4.852], [-7.841, 13.722, -4.852], [-3.921, 5.881, -4.852], [-3.921, 9.802, -4.852], [0.0, 1.96, -4.852], [0.0, 5.881, -4.852], [-5.881, 5.881, -3.465], [-5.881, 9.802, -3.465], [1.96, 5.881, -3.465], [-1.96, 5.881, -3.465], [-9.802, 9.802, -3.465], [1.96, 1.96, -3.465], [-5.881, 7.841, -2.079], [-5.881, 11.762, -2.079], [-1.96, 3.921, -2.079], [-1.96, 7.841, -2.079], [-9.802, 11.762, -2.079], [1.96, 3.921, -2.079], [0.0, 7.841, -0.693], [-3.921, 7.841, -0.693], [0.0, 0.0, -0.693], [0.0, 3.921, -0.693], [-3.921, 11.762, -0.693], [-7.841, 11.762, -0.693], [-3.921, 5.881, 0.693], [-3.921, 9.802, 0.693], [0.0, 1.96, 0.693], [0.0, 5.881, 0.693], [-7.841, 9.802, 0.693], [-7.841, 13.722, 0.693], [1.96, 5.881, 2.079], [-1.96, 5.881, 2.079], [-9.802, 9.802, 2.079], [1.96, 1.96, 2.079], [-5.881, 5.881, 2.079], [-5.881, 9.802, 2.079], [-1.96, 3.921, 3.465], [-1.96, 7.841, 3.465], [-9.802, 11.762, 3.465], [1.96, 3.921, 3.465], [-5.881, 7.841, 3.465], [-5.881, 11.762, 3.465], [0.0, 0.0, 4.852], [0.0, 3.921, 4.852], [-3.921, 11.762, 4.852], [-7.841, 11.762, 4.852], [0.0, 7.841, 4.852], [-3.921, 7.841, 4.852], [0.035, 1.946, 6.244], [-0.021, 5.875, 6.292], [-7.833, 9.764, 6.25], [-7.801, 13.768, 6.207], [-3.919, 5.822, 6.236], [-3.968, 9.862, 6.236], [1.996, 5.496, 7.593], [2.027, 2.276, 7.59], [-1.995, 9.748, 7.588], [-9.789, 9.891, 7.641], [-5.914, 9.905, 7.698], [-2.006, 5.828, 7.724], [2.0, 3.89, 8.06], [-5.234, 7.824, 8.766], [-9.24, 11.945, 8.89], [-2.691, 7.858, 8.934], [-1.87, 3.68, 8.994], [-6.512, 11.882, 9.037], [-3.234, 3.789, 10.121], [-0.53, 3.762, 10.157], [-10.453, 11.622, 10.24], [-5.856, 7.625, 10.432], [1.837, 4.184, 11.016], [-2.548, 8.199, 11.286], [-5.726, 11.876, 11.331], [0.216, 4.293, 11.471], [-3.51, 3.61, 11.701], [-10.126, 11.094, 11.737], [-6.581, 7.356, 11.817], [-3.263, 9.644, 11.792], [-8.032, 8.246, 11.804], [-0.2, 5.928, 11.772], [-6.493, 13.291, 11.867], [-0.994, 8.461, 11.866], [-3.173, 6.879, 11.919], [-6.082, 10.46, 11.966], [-8.563, 11.306, 11.993], [2.513, 3.784, 12.452], [0.17, 3.399, 13.58], [-11.171, 11.891, 13.654], [-2.47, 4.045, 13.682], [-9.29, 13.824, 13.834], [-5.63, 7.565, 13.866], [2.215, 5.472, 13.894], [-3.08, 6.766, 13.925], [-6.094, 10.356, 13.965], [-3.579, 9.498, 13.971], [-0.46, 5.96, 13.932], [-8.084, 8.396, 13.994], [-8.592, 11.192, 13.992], [-6.666, 13.139, 13.992], [-1.061, 8.68, 13.986], [-5.523, 7.563, 16.022], [-3.593, 9.503, 15.979], [-6.107, 10.326, 15.988], [-8.624, 11.17, 15.996], [-8.063, 8.386, 15.994], [-6.676, 13.124, 15.98], [-9.19, 13.956, 15.991], [0.072, 3.087, 15.912], [-11.151, 12.031, 15.932], [2.029, 5.051, 15.983], [-0.497, 5.905, 15.928], [-3.025, 6.72, 15.953], [-2.43, 3.958, 15.936], [-1.055, 8.703, 15.97], [-5.974, 6.008, 16.977], [-4.012, 7.95, 16.981], [-6.535, 8.784, 16.99], [-9.069, 9.623, 16.979], [-4.586, 10.744, 16.978], [-7.107, 11.575, 16.98], [-9.636, 12.425, 16.956], [-0.368, 1.525, 16.916], [-7.672, 14.395, 16.942], [1.581, 3.477, 16.919], [-0.917, 4.326, 16.911], [-3.438, 5.167, 16.944], [1.039, 6.306, 16.926], [-1.493, 7.131, 16.941], [-2.478, 8.361, 17.959], [-4.447, 6.401, 17.964], [-6.981, 7.231, 17.977], [-5.578, 11.985, 17.972], [-5.011, 9.196, 17.98], [-7.547, 10.03, 17.977], [-10.068, 10.864, 17.95], [3.111, 3.887, 17.914], [-8.102, 12.832, 17.949], [1.147, 1.926, 17.92], [-1.358, 2.787, 17.907], [0.035, 7.541, 17.929], [0.602, 4.746, 17.91], [-1.916, 5.578, 17.926], [-5.02, 9.192, 19.987], [-6.978, 7.23, 19.985], [-5.575, 11.98, 19.977], [-8.095, 12.817, 19.942], [-7.542, 10.024, 19.981], [-10.06, 10.861, 19.944], [3.11, 3.882, 19.898], [0.585, 4.738, 19.901], [1.143, 1.922, 19.902], [-1.378, 2.784, 19.901], [0.022, 7.533, 19.934], [-2.496, 8.356, 19.966], [-1.937, 5.575, 19.934], [-4.46, 6.401, 19.97], [-5.024, 9.188, 21.993], [-6.975, 7.232, 21.988], [-5.566, 11.979, 21.988], [-8.073, 12.81, 21.943], [-7.532, 10.022, 21.991], [-10.042, 10.868, 21.95], [3.114, 3.888, 21.888], [0.56, 4.738, 21.896], [1.139, 1.924, 21.891], [-1.403, 2.782, 21.894], [0.007, 7.53, 21.936], [-2.504, 8.356, 21.966], [-1.956, 5.572, 21.938], [-4.467, 6.4, 21.973], [-5.448, 7.628, 22.99], [-3.489, 9.587, 22.977], [-6.009, 10.424, 22.991], [-8.527, 11.275, 22.959], [-7.962, 8.466, 22.989], [-6.564, 13.236, 22.951], [-9.092, 14.093, 22.864], [0.127, 3.184, 22.87], [-11.055, 12.138, 22.892], [2.086, 5.14, 22.868], [-0.431, 5.982, 22.927], [-2.938, 6.809, 22.966], [-2.384, 4.009, 22.919], [-0.984, 8.759, 22.963], [-5.89, 6.074, 23.956], [-3.925, 8.037, 23.971], [-6.438, 8.865, 24.011], [-8.97, 9.716, 23.968], [-4.482, 10.833, 23.942], [-7.0, 11.69, 23.969], [-9.537, 12.558, 23.891], [-0.296, 1.63, 23.861], [-7.578, 14.512, 23.877], [1.66, 3.555, 23.765], [-0.858, 4.411, 23.93], [-3.372, 5.238, 23.93], [1.093, 6.383, 23.861], [-1.417, 7.199, 23.942]]}, "structure_relaxed_in_r2scan": {"lattice_angstrom": [[3.921, 3.921, 0.0], [-11.762, 11.762, 0.0], [7.573, -3.722, 41.388]], "species": ["Pt", "Pt", "Pt", "Pt", "Pt", "Pt", "Pt", "Pt", "Pt", "Pt", "Pt", "Pt", "Pt", "Pt", "Si", "O", "O", "O", "O", "O", "O", "O", "Si", "Si", "Si", "Si", "Si", "O", "Si", "Si", "O", "O", "O", "O", "O", "Ge", "Ge", "Ge", "Ge", "Ge", "O", "Ge", "Si", "Si", "Si", "Si", "Si", "Si", "Ge", "Ge", "Ge", "Ge", "Ge", "Ge", "Si", "Si", "Si", "Si", "Si", "Si", "Ge", "Ge", "Ge", "Ge", "Ge", "Ge", "Si", "Si", "Si", "Si", "Si", "Si", "Ge", "Ge", "Ge", "Ge", "Ge", "Ge", "Si", "Si", "Si", "Si", "Si", "Si", "Ge", "Ge", "Ge", "Ge", "Ge", "Ge", "Si", "Si", "Si", "Si", "Si", "Si", "Ge", "Ge", "Ge", "Ge", "Ge", "Ge", "Si", "Si", "Si", "Si", "Si", "Si", "Ge", "Ge", "Ge", "Ge", "Ge", "Ge", "Si", "Si", "Si", "Si", "Si", "Si", "O", "Ge", "Ge", "Ge", "Ge", "Ge", "O", "O", "O", "O", "O", "Si", "Si", "Si", "Si", "Si", "Si", "O", "O", "O", "O", "O", "O", "O", "O", "Si", "Pt", "Pt", "Pt", "Pt", "Pt", "Pt", "Pt", "Pt", "Pt", "Pt", "Pt", "Pt", "Pt", "Pt", "O", "O", "O", "O", "O", "O", "O", "O", "O", "O", "O", "O", "O", "O", "Co", "Co", "Co", "Co", "Co", "Co", "Co", "Co", "Co", "Co", "Co", "Co", "Co", "Co", "O", "O", "O", "O", "O", "O", "O", "O", "O", "O", "O", "O", "O", "O", "Pt", "Pt", "Pt", "Pt", "Pt", "Pt", "Pt", "Pt", "Pt", "Pt", "Pt", "Pt", "Pt", "Pt", "O", "O", "O", "O", "O", "O", "O", "O", "O", "O", "O", "O", "O", "O", "Co", "Co", "Co", "Co", "Co", "Co", "Co", "Co", "Co", "Co", "Co", "Co", "Co", "Co", "O", "O", "O", "O", "O", "O", "O", "O", "O", "O", "O", "O", "O", "O"], "cartesian_positions_angstrom": [[-3.408, 6.46, -15.513], [-1.464, 8.463, -15.488], [-3.952, 9.303, -15.488], [-2.821, 3.691, -15.406], [-0.893, 5.674, -15.414], [-0.282, 2.782, -15.364], [-7.086, 12.833, -15.386], [1.641, 4.847, -15.34], [-4.608, 11.958, -15.413], [-5.898, 7.306, -15.464], [-9.548, 13.746, -15.253], [-6.501, 9.904, -15.293], [-8.934, 10.788, -15.177], [-11.485, 11.735, -15.157], [-5.735, 8.539, -13.618], [-3.436, 6.442, -13.43], [-4.824, 11.805, -13.397], [1.601, 5.111, -13.32], [-1.522, 8.494, -13.379], [-0.97, 5.942, -13.302], [-2.973, 3.787, -13.214], [-4.183, 9.242, -13.266], [-9.373, 13.632, -13.034], [-8.678, 10.797, -12.894], [-11.394, 11.668, -12.889], [-3.98, 5.047, -12.698], [0.573, 6.107, -12.646], [-8.315, 12.427, -12.577], [-3.899, 10.796, -12.568], [-2.094, 7.066, -12.512], [-6.276, 7.542, -12.416], [-10.21, 10.694, -12.283], [0.9, 1.438, -12.283], [2.959, 3.157, -12.185], [-7.701, 9.959, -11.893], [0.455, 2.767, -10.689], [0.018, 6.449, -10.29], [-3.975, 5.084, -10.321], [-7.86, 9.302, -10.188], [-4.043, 10.633, -10.243], [-0.874, 1.657, -10.128], [-7.732, 12.659, -10.092], [-2.031, 9.818, -9.133], [-1.991, 5.82, -9.124], [-9.859, 9.851, -8.996], [1.915, 5.842, -8.984], [-9.593, 13.757, -9.038], [-5.887, 9.867, -8.968], [-2.054, 7.832, -7.716], [-5.785, 7.828, -7.66], [-9.835, 11.823, -7.639], [-1.872, 3.916, -7.631], [1.977, 3.906, -7.594], [-5.934, 11.805, -7.546], [-7.807, 7.838, -6.268], [-7.891, 11.768, -6.207], [-0.009, 7.84, -6.318], [-3.906, 7.834, -6.212], [-0.001, 0.013, -6.219], [0.031, 3.917, -6.209], [-7.841, 9.802, -4.852], [-7.841, 13.722, -4.852], [-3.921, 5.881, -4.852], [-3.921, 9.802, -4.852], [0.0, 1.96, -4.852], [0.0, 5.881, -4.852], [-5.881, 5.881, -3.465], [-5.881, 9.802, -3.465], [1.96, 5.881, -3.465], [-1.96, 5.881, -3.465], [-9.802, 9.802, -3.465], [1.96, 1.96, -3.465], [-5.881, 7.841, -2.079], [-5.881, 11.762, -2.079], [-1.96, 3.921, -2.079], [-1.96, 7.841, -2.079], [-9.802, 11.762, -2.079], [1.96, 3.921, -2.079], [0.0, 7.841, -0.693], [-3.921, 7.841, -0.693], [0.0, 0.0, -0.693], [0.0, 3.921, -0.693], [-3.921, 11.762, -0.693], [-7.841, 11.762, -0.693], [-3.921, 5.881, 0.693], [-3.921, 9.802, 0.693], [0.0, 1.96, 0.693], [0.0, 5.881, 0.693], [-7.841, 9.802, 0.693], [-7.841, 13.722, 0.693], [1.96, 5.881, 2.079], [-1.96, 5.881, 2.079], [-9.802, 9.802, 2.079], [1.96, 1.96, 2.079], [-5.881, 5.881, 2.079], [-5.881, 9.802, 2.079], [-1.96, 3.921, 3.465], [-1.96, 7.841, 3.465], [-9.802, 11.762, 3.465], [1.96, 3.921, 3.465], [-5.881, 7.841, 3.465], [-5.881, 11.762, 3.465], [0.0, 0.0, 4.852], [0.0, 3.921, 4.852], [-3.921, 11.762, 4.852], [-7.841, 11.762, 4.852], [0.0, 7.841, 4.852], [-3.921, 7.841, 4.852], [0.038, 1.952, 6.245], [-0.015, 5.878, 6.285], [-7.824, 9.768, 6.242], [-7.799, 13.766, 6.211], [-3.912, 5.823, 6.226], [-3.962, 9.862, 6.229], [1.998, 5.508, 7.576], [2.028, 2.303, 7.579], [-1.985, 9.753, 7.57], [-9.775, 9.896, 7.628], [-5.904, 9.918, 7.684], [-2.004, 5.816, 7.708], [2.001, 3.909, 8.052], [-5.236, 7.831, 8.746], [-9.246, 11.967, 8.884], [-2.683, 7.866, 8.915], [-1.884, 3.657, 8.98], [-6.489, 11.897, 9.029], [-3.244, 3.769, 10.12], [-0.538, 3.749, 10.143], [-10.449, 11.614, 10.232], [-5.875, 7.609, 10.396], [1.824, 4.205, 10.959], [-2.549, 8.208, 11.269], [-5.715, 11.896, 11.319], [0.215, 4.275, 11.455], [-3.507, 3.583, 11.7], [-10.113, 11.107, 11.735], [-6.558, 7.368, 11.805], [-3.251, 9.652, 11.788], [-8.022, 8.254, 11.811], [-0.214, 5.905, 11.767], [-6.477, 13.306, 11.866], [-0.995, 8.442, 11.86], [-3.178, 6.893, 11.898], [-6.074, 10.483, 11.952], [-8.541, 11.301, 11.954], [2.576, 3.769, 12.35], [0.168, 3.383, 13.562], [-11.148, 11.897, 13.662], [-2.472, 4.015, 13.674], [-9.277, 13.863, 13.794], [-5.636, 7.582, 13.85], [2.204, 5.416, 13.84], [-3.079, 6.781, 13.904], [-6.091, 10.372, 13.956], [-3.57, 9.506, 13.952], [-0.468, 5.931, 13.901], [-8.078, 8.418, 13.976], [-8.582, 11.225, 13.953], [-6.659, 13.151, 13.976], [-1.06, 8.674, 13.957], [-5.528, 7.57, 16.008], [-3.593, 9.509, 15.951], [-6.109, 10.335, 15.975], [-8.628, 11.189, 15.976], [-8.063, 8.397, 15.967], [-6.678, 13.138, 15.963], [-9.191, 13.963, 15.987], [0.072, 3.084, 15.906], [-11.149, 12.031, 15.927], [2.021, 5.038, 15.98], [-0.501, 5.892, 15.901], [-3.029, 6.723, 15.93], [-2.436, 3.946, 15.918], [-1.058, 8.703, 15.939], [-5.974, 6.011, 16.957], [-4.016, 7.952, 16.963], [-6.538, 8.791, 16.978], [-9.07, 9.636, 16.963], [-4.587, 10.751, 16.961], [-7.111, 11.586, 16.968], [-9.638, 12.436, 16.958], [-0.374, 1.523, 16.914], [-7.677, 14.4, 16.943], [1.575, 3.474, 16.928], [-0.927, 4.315, 16.902], [-3.442, 5.164, 16.924], [1.03, 6.296, 16.916], [-1.495, 7.127, 16.918], [-2.48, 8.361, 17.941], [-4.451, 6.4, 17.95], [-6.983, 7.232, 17.967], [-5.58, 11.991, 17.965], [-5.014, 9.2, 17.971], [-7.55, 10.037, 17.97], [-10.07, 10.867, 17.952], [3.103, 3.886, 17.922], [-8.107, 12.837, 17.953], [1.137, 1.925, 17.928], [-1.372, 2.778, 17.908], [0.027, 7.538, 17.915], [0.586, 4.741, 17.908], [-1.924, 5.574, 17.914], [-5.024, 9.198, 19.979], [-6.984, 7.232, 19.977], [-5.578, 11.985, 19.975], [-8.096, 12.82, 19.949], [-7.545, 10.03, 19.977], [-10.061, 10.863, 19.95], [3.105, 3.881, 19.913], [0.577, 4.731, 19.905], [1.136, 1.917, 19.915], [-1.389, 2.777, 19.908], [0.014, 7.531, 19.926], [-2.502, 8.354, 19.95], [-1.946, 5.572, 19.928], [-4.467, 6.4, 19.959], [-5.033, 9.185, 21.99], [-6.986, 7.226, 21.986], [-5.572, 11.977, 21.991], [-8.079, 12.805, 21.955], [-7.537, 10.02, 21.993], [-10.05, 10.868, 21.96], [3.106, 3.884, 21.907], [0.555, 4.728, 21.902], [1.128, 1.916, 21.908], [-1.416, 2.774, 21.908], [-0.003, 7.522, 21.934], [-2.514, 8.347, 21.955], [-1.97, 5.562, 21.938], [-4.478, 6.392, 21.967], [-5.456, 7.62, 22.989], [-3.497, 9.574, 22.978], [-6.015, 10.417, 23.0], [-8.533, 11.272, 22.972], [-7.97, 8.461, 22.999], [-6.572, 13.233, 22.965], [-9.105, 14.089, 22.882], [0.119, 3.175, 22.886], [-11.066, 12.132, 22.918], [2.073, 5.129, 22.885], [-0.442, 5.975, 22.926], [-2.949, 6.804, 22.966], [-2.401, 3.996, 22.931], [-1.0, 8.748, 22.963], [-5.903, 6.068, 23.956], [-3.938, 8.028, 23.976], [-6.447, 8.86, 24.02], [-8.975, 9.715, 23.986], [-4.488, 10.822, 23.971], [-7.005, 11.685, 23.992], [-9.546, 12.548, 23.918], [-0.311, 1.624, 23.901], [-7.591, 14.499, 23.904], [1.644, 3.544, 23.791], [-0.874, 4.408, 23.936], [-3.394, 5.228, 23.951], [1.076, 6.371, 23.879], [-1.431, 7.189, 23.944]]}}], "notes_on_the_results": {"notes": ["at hole barriers under 0.13 eV the Fermi level is inside r²SCAN's own valence band, whose holes may hold the barrier up", "in all of its cells the two crystals have mixed, so the interface isn't abrupt: the barrier there is that of the mixed layer found, and not of the contact's own crystal and face, and the interface energy includes the heat of that reaction, as far as this thin cell and short search let it go", "the search could add or remove atoms at the chemical potentials given, as if from a reservoir, and the interface energy includes what that gained; had the two crystals been their only source, with pure elements left over, the same cells would give −1.82 J/m², or less if those elements reacted in turn"]}, "run_times": ["structure search with the learned potential PET-MAD, 3 runs (228 to 302 atoms): 1,069 to 1,435 s each on 16 vCPUs (AMD EPYC).", "r²SCAN relaxation in our DFT code (302 atoms): 482 s on 60 vCPUs (AMD EPYC).", "r²SCAN single point in our DFT code (302 atoms): 2,147 s on 60 vCPUs (Intel Xeon).", "r²SCAN relaxation in our DFT code (258 atoms): 671 s on 16 vCPUs (Intel Xeon).", "r²SCAN single point in our DFT code (258 atoms): 268 s on 60 vCPUs (AMD EPYC)."]}